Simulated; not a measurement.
{"formula": "Ba2MgSeO6", "space_group": "Fm-3m", "property": "surface energy and band edges", "of": {"face": "(2 1 0)", "termination": "half a plane of Ba2O2, with O at 0.78 Å beneath it as cut"}, "method": {"name": "r²SCAN on a slab, with HSE06 for the band edges that are marked so", "program": "dft", "known_error": "In our tests on ten faces, ionisation energies were on average 0.4 eV off in HSE06 and 0.8 in r²SCAN, and up to 1.1 and 1.7 too low (MgO), and seven faces' affinities 0.3 and 0.4 eV off on average, and up to 0.9 and 1.2; the surface energy is untested."}, "notes": ["The band edges are the crystal's own, and leave out the face's states in the gap.", "The cut leaves half of one plane on each side, and a face that ends in a whole plane can have very different values.", "The cut breaks 28.2 Ba–O (2.82 Å), 5.6 Se–O (1.83 Å) and 2.8 Mg–O (2.15 Å) bonds per nm², for the two new faces together.", "The slab is bare and stoichiometric. A learned potential (PET-OMat) chose its cut and starting positions, from which r²SCAN relaxed it, with its middle held. A reconstruction may have been missed.", "The remaining notes are on the crystal's structure and ground state.", "The gap in r²SCAN is typically 20 to 30% too narrow, by our tests."], "caution": "Some of these results are doubtful; see the notes after them.", "values": {"surface_energy_J_per_m2": 1.01, "ionisation_energy_eV": 4.82, "electron_affinity_eV": 3.29, "ionisation_energy_hse06_eV": 5.61, "electron_affinity_hse06_eV": 2.96, "gap_at_face_eV": 0.8, "filled_surface_states_above_valence_top_eV": 0.73, "tensile_surface_stress_averaged_over_directions_N_per_m": -0.5, "outer_atoms_move_out_from_slab_middle_A": {"Ba": -0.11, "O": 0.05}}, "structure": {"cell": {"a": 7.967}, "sites": [["Ba", "8c", 0.25, 0.25, 0.25], ["Mg", "4a", 0, 0, 0], ["Se", "4b", 0.5, 0.5, 0.5], ["O", "24e", 0.2701, 0, 0]], "relaxed_in": "r²SCAN", "starting_structure": "a calculated one from the Alexandria database", "slab": {"atoms": 90, "thickness_A": 16.0, "surface_cell": {"a": 7.97, "b": 9.76, "gamma": 114.1}}}, "ground_state": {"method": "r²SCAN", "program": "dft", "energy_above_hull_meV_per_atom": 36, "magnetic_order": "none"}, "notes_on_the_results": {"notes": ["Relaxing forms new O–O bonds of 1.51 Å.", "It moves O atoms by up to 1.5 Å, so the values are of a face that has rearranged, and may no longer end as it was cut."]}, "run_times": {"this_property": ["The learned potential PET-OMat, first guess at the structure, which DFT may not use (10 atoms): 6 s on 4 vCPUs (AMD EPYC).", "The learned potential PET-OMat, screening and relaxations of candidate slabs, 4 runs (at most 128 atoms): from 47 s (1 face) to 4.2 min (7 faces) on 16 vCPUs (AMD EPYC), summing to 7.5 min.", "r²SCAN relaxation in a fixed cell, 6 runs (cell with vacuum): from 11 s (30 atoms, 9 k-points, 4 steps) to 83 s (90 atoms, 6 k-points, 8 steps) on 16 vCPUs, summing to 3.9 min.", "r²SCAN single point, 7 runs (cell with vacuum): from 18 s (60 atoms, 4 k-points) to 46 s (100 atoms, 12 k-points) on 16 vCPUs (Intel Xeon), summing to 3.4 min.", "r²SCAN single point, 7 runs: from 13 s (10 atoms, 112 k-points) to 81 s (50 atoms, 16 k-points, cell with vacuum) on 4 vCPUs (Intel Xeon), summing to 3.9 min.", "r²SCAN single point with band energies, 3 runs (cell with vacuum): from 38 s (50 atoms, 25 k-points, bands at 17 k-points) to 2.2 min (90 atoms, 9 k-points, bands at 17 k-points) on 16 vCPUs (Intel Xeon), summing to 4.5 min.", "r²SCAN single point with band energies (10 atoms, 4×4×4 k-mesh, bands at 1 k-point): 5 s on 4 vCPUs (Intel Xeon).", "HSE06 single point (10 atoms, 4×4×4 k-mesh): 9 s on 16 vCPUs (AMD EPYC).", "HSE06 single point, 3 runs (cell with vacuum): from 19 s (30 atoms, 9 k-points) to 1.9 min (60 atoms, 6 k-points) on 16 vCPUs, summing to 3.9 min.", "Together these used 6.5 vCPU-hours.", "These runs were for 3 cuts of its faces together."]}}